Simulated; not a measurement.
{"series": "Permittivity and gap: perovskite LaMO₃, as a (110) film at 0% biaxial strain", "what_changes": "M", "about": "These values are gathered from the members' own records, and the series may have further members that aren't given here. A pair of members is compared in the methods that have both. The methods disagree on it if two put it in opposite orders, each by more than any stated margin, and it's otherwise too close to tell if one is within that margin. Signs are counted likewise. A percentage is null where the mean size is within the margin. Agreement between methods doesn't show that they're right.", "quantities": [{"quantity": "1000 over the static permittivity normal to the film", "methods_and_checks": ["DFT in VASP at 0 K, in small ordered cells, from structures that the learned potential PET-MAD proposed. Each functional has its own relaxations. A ferroelectric cell's permittivity is that of one frozen domain. So a dopant or strain that makes it more polar can lower it here, and yet raise it at room temperature, by bringing the Curie point nearer. No such permittivity has a check against measurements. Of the checks against measurements that bear on such cells, r²SCAN+rVV10 passed 2 and missed 1, as the members' records say."], "members": [{"member": "Al", "note": "Its own record lists a doubt.", "r²SCAN+rVV10": 37.0, "PBEsol": 35.1, "LDA": 37.7}, {"member": "Lu", "r²SCAN+rVV10": 32.2, "PBEsol": 29.5, "LDA": 31.8}, {"member": "Sc", "r²SCAN+rVV10": 33.4, "PBEsol": 31.2, "LDA": 33.0}], "agreement": {"margin": 0.5, "all methods": {"on_each_member's_sign": {"agree": 3, "disagree": 0}, "on_each_pair's_order": {"agree": 3, "disagree": 0}}, "PBEsol against r²SCAN+rVV10": {"on_each_member's_sign": {"agree": 3, "disagree": 0}, "on_each_pair's_order": {"agree": 3, "disagree": 0}, "mean_difference": -2.27, "mean_absolute_difference_as_percent_of_the_mean_size": 6.6, "mean_absolute_difference_in_changes_between_members_as_percent_of_their_mean_size": 16.7}, "LDA against r²SCAN+rVV10": {"on_each_member's_sign": {"agree": 3, "disagree": 0}, "on_each_pair's_order": {"agree": 3, "disagree": 0}, "mean_difference": -0.0333, "mean_absolute_difference_as_percent_of_the_mean_size": 1.5, "mean_absolute_difference_in_changes_between_members_as_percent_of_their_mean_size": 22.9}}}, {"quantity": "1000 over the mean static permittivity", "methods_and_checks": ["DFT in VASP at 0 K, in small ordered cells, from structures that the learned potential PET-MAD proposed. Each functional has its own relaxations. A ferroelectric cell's permittivity is that of one frozen domain. So a dopant or strain that makes it more polar can lower it here, and yet raise it at room temperature, by bringing the Curie point nearer. No such permittivity has a check against measurements. Of the checks against measurements that bear on such cells, r²SCAN+rVV10 passed 2 and missed 1, as the members' records say."], "members": [{"member": "Al", "note": "Its own record lists a doubt.", "r²SCAN+rVV10": 38.2, "PBEsol": 37.2, "LDA": 39.3}, {"member": "Lu", "r²SCAN+rVV10": 33.5, "PBEsol": 31.3, "LDA": 33.5}, {"member": "Sc", "r²SCAN+rVV10": 33.4, "PBEsol": 31.5, "LDA": 33.3}], "agreement": {"margin": 0.5, "all methods": {"on_each_member's_sign": {"agree": 3, "disagree": 0}, "on_each_pair's_order": {"agree": 2, "disagree": 0, "too_close_to_tell": 1}}, "PBEsol against r²SCAN+rVV10": {"on_each_member's_sign": {"agree": 3, "disagree": 0}, "on_each_pair's_order": {"agree": 2, "disagree": 0, "too_close_to_tell": 1}, "mean_difference": -1.7, "mean_absolute_difference_as_percent_of_the_mean_size": 4.9, "mean_absolute_difference_in_changes_between_members_as_percent_of_their_mean_size": 25.0}, "LDA against r²SCAN+rVV10": {"on_each_member's_sign": {"agree": 3, "disagree": 0}, "on_each_pair's_order": {"agree": 2, "disagree": 0, "too_close_to_tell": 1}, "mean_difference": 0.333, "mean_absolute_difference_as_percent_of_the_mean_size": 1.1, "mean_absolute_difference_in_changes_between_members_as_percent_of_their_mean_size": 25.0}}}, {"quantity": "the permittivity between fields of ±1 MV/cm normal to the film", "methods_and_checks": ["DFT in VASP at 0 K, in small ordered cells, from structures that the learned potential PET-MAD proposed. Each functional has its own relaxations. For such cells it has no check against measurements."], "members": [{"member": "Al", "note": "Its own record lists a doubt.", "r²SCAN+rVV10": 27.0, "PBEsol": 28.7, "LDA": 26.7}, {"member": "Lu", "r²SCAN+rVV10": 31.0, "PBEsol": 34.0, "LDA": 31.6}, {"member": "Sc", "r²SCAN+rVV10": 29.9, "PBEsol": 32.4, "LDA": 30.3}], "agreement": {"margin": 0.9, "all methods": {"on_each_member's_sign": {"agree": 3, "disagree": 0}, "on_each_pair's_order": {"agree": 3, "disagree": 0}}, "PBEsol against r²SCAN+rVV10": {"on_each_member's_sign": {"agree": 3, "disagree": 0}, "on_each_pair's_order": {"agree": 3, "disagree": 0}, "mean_difference": 2.4, "mean_absolute_difference_as_percent_of_the_mean_size": 8.2, "mean_absolute_difference_in_changes_between_members_as_percent_of_their_mean_size": 32.5}, "LDA against r²SCAN+rVV10": {"on_each_member's_sign": {"agree": 3, "disagree": 0}, "on_each_pair's_order": {"agree": 3, "disagree": 0}, "mean_difference": 0.233, "mean_absolute_difference_as_percent_of_the_mean_size": 1.5, "mean_absolute_difference_in_changes_between_members_as_percent_of_their_mean_size": 22.5}}}, {"quantity": "the gap, in eV", "methods_and_checks": ["DFT in VASP at 0 K, in small ordered cells, from structures that the learned potential PET-MAD proposed. Each functional has its own relaxations, but for the hybrids and any G₀W₀, which are on the r²SCAN+rVV10 structures. Of the checks against measurements that bear on such cells, HSE06 passed 1 and missed none, as the members' records say."], "members": [{"member": "Al", "note": "Its own record lists a doubt.", "r²SCAN+rVV10": 4.32, "PBEsol": 3.89, "LDA": 3.85, "HSE06": 5.3, "dielectric-dependent hybrid": 5.68}, {"member": "Lu", "r²SCAN+rVV10": 5.12, "PBEsol": 4.51, "LDA": 4.45, "HSE06": 6.55, "dielectric-dependent hybrid": 6.94}, {"member": "Sc", "r²SCAN+rVV10": 4.47, "PBEsol": 3.9, "LDA": 3.86, "HSE06": 5.84, "dielectric-dependent hybrid": 6.03}], "agreement": {"margin": 0.02, "all methods": {"on_each_member's_sign": {"agree": 3, "disagree": 0}, "on_each_pair's_order": {"agree": 2, "disagree": 0, "too_close_to_tell": 1}}, "PBEsol against r²SCAN+rVV10": {"on_each_member's_sign": {"agree": 3, "disagree": 0}, "on_each_pair's_order": {"agree": 2, "disagree": 0, "too_close_to_tell": 1}, "mean_difference": -0.537, "mean_absolute_difference_as_percent_of_the_mean_size": 11.6, "mean_absolute_difference_in_changes_between_members_as_percent_of_their_mean_size": 22.5}, "LDA against r²SCAN+rVV10": {"on_each_member's_sign": {"agree": 3, "disagree": 0}, "on_each_pair's_order": {"agree": 2, "disagree": 0, "too_close_to_tell": 1}, "mean_difference": -0.583, "mean_absolute_difference_as_percent_of_the_mean_size": 12.6, "mean_absolute_difference_in_changes_between_members_as_percent_of_their_mean_size": 25.0}, "HSE06 against r²SCAN+rVV10": {"on_each_member's_sign": {"agree": 3, "disagree": 0}, "on_each_pair's_order": {"agree": 3, "disagree": 0}, "mean_difference": 1.26, "mean_absolute_difference_as_percent_of_the_mean_size": 27.2, "mean_absolute_difference_in_changes_between_members_as_percent_of_their_mean_size": 56.3}, "dielectric-dependent hybrid against r²SCAN+rVV10": {"on_each_member's_sign": {"agree": 3, "disagree": 0}, "on_each_pair's_order": {"agree": 3, "disagree": 0}, "mean_difference": 1.58, "mean_absolute_difference_as_percent_of_the_mean_size": 34.1, "mean_absolute_difference_in_changes_between_members_as_percent_of_their_mean_size": 57.5}}}]}